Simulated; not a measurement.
{"formula": "C13H14O2S2", "space_group": "P-1", "property": "refractive index and optical absorption", "method": {"name": "r²SCAN+rVV10 by independent particles, moved to HSE06's gap, without excitons, local fields, phonons or spin–orbit coupling", "program": "dft", "known_error": "In our tests on three crystals of molecules or rare-gas atoms the refractive index was 6 to 9% too high, partly because their relaxed cells are denser than the measured ones."}, "notes": ["Local fields, which are strong in a molecule or a molecular ion, would lower the index most along its bonds, and can halve the birefringence, though they hardly changed a carbonate's.", "The onsets rest on HSE06's gap, which is too narrow in such crystals, and leave out excitons, which lower a real edge and so take back much of that error, or reverse it. In our two tests, that gap lay 0.3 and 0.4 eV above the measured edge of absorption.", "Coordinates of k are in the reciprocal axes of the conventional cell.", "The remaining notes are on the crystal's structure and ground state.", "In a crystal of molecules, the gap in r²SCAN+rVV10 was typically 35 to 45% narrower than by G₀W₀ in our tests."], "values": {"refractive_index_at_long_wavelengths": 1.85, "electronic_permittivity": 3.44, "refractive_index_at_589_nm": 1.93, "refractive_index_at_589_nm_by_polarisation": {"nearly perpendicular to the bc plane": 1.82, "at 27° from c": 1.91, "at 13° from b": 2.05}, "birefringence_at_long_wavelengths": 0.183, "birefringence_at_589_nm": 0.229, "abbe_number": 13, "onset_of_direct_absorption_at_1_per_μm_eV": 3.41, "onset_above_band_gap_eV": 0.09, "onset_of_direct_absorption_at_10_per_μm_eV": 3.47, "direct_absorption_at_589_nm_per_μm": 0, "efficiency_of_an_ideal_solar_cell_0.5_μm_thick_by_direct_absorption_percent": 1.7}, "structure": {"cell": {"a": 7.736, "b": 8.776, "c": 9.641, "alpha": 77.93, "beta": 70.46, "gamma": 84.05}, "sites": [["C", "2i", 0.0003, 0.303, 0.1064], ["C", "2i", 0.0613, 0.198, 0.0088], ["C", "2i", 0.097, 0.3155, 0.2015], ["C", "2i", 0.1406, 0.0984, 0.6061], ["C", "2i", 0.178, 0.2698, 0.5668], ["C", "2i", 0.2187, 0.104, 0.0065], ["C", "2i", 0.2547, 0.2215, 0.2002], ["C", "2i", 0.2904, 0.3343, 0.4148], ["C", "2i", 0.314, 0.1153, 0.1024], ["C", "2i", 0.32, 0.6808, 0.1137], ["C", "2i", 0.3381, 0.4872, 0.3714], ["C", "2i", 0.3597, 0.228, 0.3022], ["C", "2i", 0.4013, 0.7888, 0.3926], ["H", "2i", -0.011, 0.1899, 0.9322], ["H", "2i", 0.0197, 0.0756, 0.7051], ["H", "2i", 0.0492, 0.3978, 0.2769], ["H", "2i", 0.1221, 0.6237, 0.8915], ["H", "2i", 0.1213, 0.0566, 0.5134], ["H", "2i", 0.186, 0.6299, 0.151], ["H", "2i", 0.2579, 0.0314, 0.6307], ["H", "2i", 0.2655, 0.0228, 0.9294], ["H", "2i", 0.3084, 0.7911, 0.1513], ["H", "2i", 0.3773, 0.6994, -0.008], ["H", "2i", 0.3213, 0.8721, 0.3356], ["H", "2i", 0.4363, 0.0436, 0.1038], ["H", "2i", 0.426, 0.8396, 0.478], ["H", "2i", 0.4685, 0.2412, 0.6873], ["O", "2i", 0.114, 0.3541, 0.6608], ["O", "2i", 0.4945, 0.1414, 0.303], ["S", "2i", 0.2743, 0.6169, 0.495], ["S", "2i", 0.4771, 0.544, 0.1831]], "relaxed_in": "r²SCAN+rVV10", "starting_structure": "a measured one from the Crystallography Open Database"}, "ground_state": {"method": "r²SCAN+rVV10", "program": "dft", "energy_above_hull_meV_per_atom": 188, "magnetic_order": "none"}, "notes_on_the_results": {"notes": ["Every transition is moved up by 0.80 eV, which makes the least direct gap 3.33 eV, as in HSE06. That is also its band gap, to within 0.02 eV.", "The transition across r²SCAN+rVV10's least direct gap, at the zone-boundary point k = (0.5, 0, 0), is forbidden or nearly so: its Kane energy 2|p|²/m is under 0.01 eV. The first transition at that point whose mean Kane energy is 1 eV or more lies 1.64 eV higher.", "Some polarisation reaches 1 per μm at 3.39 eV, and at 3.60 eV all of them do, a spread of 0.21 eV. The first polarisation lies at 40° from a and the last at 33° from a, 70° apart.", "Up to 10 eV, the mean ε₂, smoothed by 0.1 eV, has 5 peaks, of which the lowest in energy and the most prominent are 2.6 at 3.6 eV, 3.5 at 4.9 eV, 3.5 at 6.3 eV and 2.1 at 7.7 eV.", "The remaining notes are on the crystal's structure and ground state.", "Its volume ends 5% smaller than in the measured structure from which it began. The calculation leaves out thermal and zero-point expansion."]}, "run_times": {"this_property": ["HSE06 single point with band energies (62 atoms, 18 k-points, bands at 7 k-points): 53 s on 32 vCPUs (Intel Xeon).", "r²SCAN+rVV10 single point with independent-particle optics (62 atoms, 36 k-points, 238 bands, k·p interpolation between the k-points): 84 s on 16 vCPUs (AMD EPYC).", "r²SCAN+rVV10 single point with independent-particle optics (62 atoms, 36 k-points, 1 k-point for the optics, 86 empty bands): 45 s on 16 vCPUs (Intel Xeon).", "Together these used 63 vCPU-minutes."]}}